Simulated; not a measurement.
{"formula": "Mg4ZrAu5", "space_group": "P4/mmm", "property": "magnetic moments under pressure", "method": {"name": "r²SCAN, from cells of slightly less and more volume with the shape and atoms relaxed, at 0 K", "program": "dft", "known_error": "In our tests of r²SCAN on three strongly magnetic metals, the net moment's fall with pressure was within 12% of the measured one in two of them, but three times too small in YFe₂, and in 29 crystals whose d ln m/d ln V was 1 or more, another meta-GGA found no magnetic order in half, and typically differed by a factor of two in the rest."}, "notes": ["The values leave out spin–orbit coupling.", "The remaining notes are on the crystal's structure and ground state.", "r²SCAN can give a metal moments that are too large, or that the real one lacks, and can choose the wrong order."], "caution": "The crystal's structure or ground state is in some doubt; see the notes after the results.", "values": {"log_moment_slope_with_log_volume": 0.08, "hydrostatic_bulk_modulus_GPa": 98.6}, "structure": {"cell": {"a": 3.241, "c": 17.105}, "sites": [["Mg", "2g", 0, 0, 0.2085], ["Mg", "2g", 0, 0, 0.403], ["Zr", "1a", 0, 0, 0], ["Au", "1d", 0.5, 0.5, 0.5], ["Au", "2h", 0.5, 0.5, 0.1098], ["Au", "2h", 0.5, 0.5, 0.3057]], "relaxed_in": "r²SCAN", "starting_structure": "a calculated one from the Alexandria database"}, "ground_state": {"method": "r²SCAN", "program": "dft", "energy_above_hull_meV_per_atom": 18, "magnetic_order": "ferromagnetic", "kind_of_order_is_decided_in_this_method": false}, "notes_on_the_results": {"notes": ["With 2% less and more volume (steps of 0.02 in ln V), and the shape and atoms relaxed, in the same magnetic order, the pressure changes by +2.07 and −1.87 GPa, which is a bulk modulus of 98.6 GPa. Each 1% of volume changes a by 0.34% and c by 0.32%.", "The integral of the spin density's size, which is 0.08 μB per atom, changes by −0.20% when squeezed and by +0.14% when stretched, so d ln m/d ln V is 0.08. The net moment changes by 0.000 and +0.001 μB per formula unit.", "The remaining notes are on the crystal's structure and ground state.", "The magnetic order is undecided, since the lowest states are too close to rank with confidence."]}, "run_times": {"this_property": ["r²SCAN relaxation in a fixed cell, 5 runs (10 atoms, 484 k-points, spin-polarised): from 17 s (1 step) to 28 s (3 steps) on 16 vCPUs, summing to 1.9 min."]}}